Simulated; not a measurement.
{"formula": "GdPtGe", "space_group": "Pnma", "property": "altermagnetism and spin splitting", "method": {"name": "r²SCAN", "program": "dft", "known_error": "Its classing of a given order agreed with a second analysis for all 137 antiferromagnets in our tests, so it is as sure as the calculated order and structure."}, "notes": ["These values belong to the calculated collinear order, which may well not be the real one, and another order would have others.", "The values leave out spin–orbit coupling.", "The remaining notes are on the crystal's structure and ground state.", "A real form can lie above another if it is made at high pressure or temperature. DFT can also misrank two forms, as r²SCAN puts rutile above anatase, and hcp Co above bcc.", "r²SCAN can choose the wrong magnetic order in a metal."], "caution": "The crystal's structure or ground state is in some doubt; see the notes after the results.", "structure": {"cell": {"a": 7.117, "b": 4.384, "c": 7.607}, "sites": [["Gd", "4c", 0.004, 0.25, 0.2045], ["Pt", "4c", 0.2956, 0.25, 0.916], ["Ge", "4c", 0.1888, 0.25, 0.5881]], "relaxed_in": "r²SCAN", "starting_structure": "a calculated one from the Materials Project"}, "values": {"is_altermagnet": false, "largest_spin_moment_within_a_sphere_μB": 7.06, "best_other_order_less_best_altermagnet_meV_per_magnetic_atom": -4.1}, "ground_state": {"method": "r²SCAN", "program": "dft", "energy_above_hull_meV_per_atom": 14, "magnetic_order": "antiferromagnetic", "kind_of_order_is_decided_in_this_method": false}, "notes_on_the_results": {"notes": ["In the calculated order, spins are parallel out to 3.63 Å, and opposed in half of the Gd–Gd pairs at 3.81 Å and in all at 4.38 Å. The real crystal's pattern can be another.", "It isn't an altermagnet, since a translation takes one spin's atoms to the other's, which makes the two spins' bands the same at every k-point. Of the orders that were searched, the best altermagnet lies 4.1 meV per Gd higher. That compares the best order of each sort on the structure and k-points of the search's rougher runs, and so leaves out what each gains by relaxing.", "The remaining notes are on the crystal's structure and ground state.", "The crystal lies 14 meV per atom above another structure of this formula, one built by analogy with a form of SmPtGe, in space group Pmmn.", "The magnetic order is undecided, since the lowest states are too close to rank with confidence."]}}